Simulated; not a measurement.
{"formula": "BaZrO3", "space_group": "R-3c", "property": "point defect", "of": {"defect": "K on Ba's site"}, "method": {"name": "DD-RSH-CAM supercell at one k-point, with the atoms held where r²SCAN left them after a search in PBEsol, and corrected for its size", "program": "VASP 6.6.1, with our DFT code for the band gap and the permittivities, and pydefect 0.10.1 for the correction", "known_error": "Four deep acceptors' levels were 0.4 to 1.2 eV deeper than measured."}, "notes": ["Charges from +1 to −1 were calculated, in a supercell of 60 atoms whose images lie 10.3 Å apart. There, at one mean-value k-point, away from Γ, VASP relaxed eight defect structures with PBEsol, and then, with r²SCAN, the best at each charge that the defect held. A relaxation stops, often at its first step in the second functional, once it is predicted to gain under 4 meV more in the first or 8 meV in the second, and that gain is counted. One that runs out of steps may have up to 50 meV left. The size correction (after Kumagai and Oba) uses a static permittivity of 53 to 54 by axis.", "VASP then ran DD-RSH-CAM on three of the defect's structures and on the perfect cell, with the atoms held. Those are the states that were stable in r²SCAN or might become so, and the hybrid hasn't tested any other charge. The valence-band top is the perfect cell's highest level, moved by r²SCAN's step from its k-point to the true top, and the gap of 5.8 eV is DD-RSH-CAM's by our DFT code. DD-RSH-CAM's share of exact exchange falls from 100% at short range to 22% at long range, which is the inverse of the crystal's electronic permittivity, and is half way between at 0.3 Å. Where a band edge is made of d levels whose shell isn't full, DD-RSH-CAM's gap can be far too wide: by 1 to 3 eV in the monoxides from MnO to NiO (Liu et al., 2020, J. Phys.: Condens. Matter 32, 015502). In our tests it is 0.7 eV too wide in TiO₂, whose shell is empty, and in LiCoO₂, whose cobalt has no moment, it is 6.5 eV where HSE06 gives 4.2.", "This K has no valence electron left to give once the defect's charge is −1, so at +1 the further holes are on the host's atoms. Only the nearest neighbours are listed, so longer bonds may be left out.", "The remaining notes are on the crystal's structure and ground state.", "The gap in r²SCAN is typically 20 to 30% too narrow, by our tests."], "caution": "Some of these results are doubtful; see the notes after them.", "values": {"host_band_gap_eV": 5.83, "stable_charges": null, "transition_levels": [{"charges": "+1/0", "above_valence_band_eV": null, "below_conduction_band_eV": null}, {"charges": "0/-1", "above_valence_band_eV": null, "below_conduction_band_eV": null}]}, "structure": {"cell": {"a": 5.947, "c": 14.564}, "sites": [["Ba", "6a", 0, 0, 0.25], ["Zr", "6b", 0, 0, 0], ["O", "18e", 0.4921, 0, 0.25]], "relaxed_in": "r²SCAN", "starting_structure": "a calculated one from the Open Quantum Materials Database"}, "ground_state": {"method": "r²SCAN", "program": "our DFT code", "energy_above_hull_meV_per_atom": 0, "magnetic_order": "none"}, "notes_on_the_results": {"notes": ["The study in r²SCAN has these doubts. A hole traps itself beside it by 0.47 eV, and in the perfect crystal by 0.37 eV, so the defect hardly binds it, and the energy and levels at a charge of 0 aren't counted. The hybrid ran only on its structures, so a level beside a charge of 0 isn't settled here either.", "As the Fermi level rises through the gap, the defect's charge seems to go from +1 to 0, then −1. (+1/0) isn't settled, and came out 0.92 eV above the valence-band top and 4.90 eV below the conduction-band bottom. (0/−1) isn't settled, and came out 1.16 eV above the valence-band top and 4.66 eV below the conduction-band bottom.", "Counting from the valence-band top, the study from r²SCAN's energies, in HSE06's gap of 4.7 eV, has (0/−1) at 0.47 eV. That puts (0/−1) 4.23 eV below HSE06's conduction-band bottom. That study's energy at a charge of 0 isn't plain r²SCAN's, whose self-interaction tends to spread a carrier. The trapped hole's energy is taken from its orbital, as calculated in the same structure without that carrier. Not all of that study's levels are settled.", "At a charge of −1, it has 12 O at 2.99 to 3.08 Å and 8 Zr at 3.62 Å, where Ba had 12 O at 2.93 to 3.02 Å and 8 Zr at 3.64 Å. At a charge of 0, with one unpaired electron and 72% of the atoms' spin on one O, it has 12 O at 2.96 to 3.08 Å and 5 Zr at 3.60 Å, where Ba had 12 O at 2.93 to 3.02 Å and 5 Zr at 3.64 Å. At a charge of +1, it has 11 O at 2.64 to 3.20 Å, where Ba had 12 O at 2.93 to 3.02 Å (of which 1 O is now 3.25 Å away), and 2 O atoms have moved 0.7 to 0.9 Å off their sites, and two O have formed a bond of 1.53 Å.", "At a charge of +1, DD-RSH-CAM leaves a force of 1.2 eV/Å, net of any in the perfect cell, on an atom, so that state might gain up to some tenths of an eV by relaxing. With self-interaction taken out, the study in r²SCAN traps a hole 0.47 eV from the valence-band top, at a charge of 0. Methods can differ by half an eV or more on such a carrier, even on one structure.", "No starting structure put a second hole into the first one's distortion, so a state with two may lie lower than any here, which would deepen its level or add one.", "The remaining notes are on the crystal's structure and ground state.", "The crystal's structure is within 0.1 Å of space group Pm-3m."]}, "run_times": {"this_property": ["Our DFT code, r²SCAN DFPT permittivity and Born charges with their ground state (10 atoms, 4×4×4 k-mesh, further k-points of its own for the field's response): 17 s on 4 vCPUs (AMD EPYC).", "Our DFT code, RPA@r²SCAN dielectric matrix at one q-point with its ground state (10 atoms, 4 k-points, 1,335 empty bands, 150 eV screening cutoff): 12 s on 16 vCPUs (AMD EPYC).", "Our DFT code, DD-RSH-CAM single point (10 atoms, 50 k-points): 19 s on 16 vCPUs (AMD EPYC).", "Our DFT code, r²SCAN single point, 2 runs (10 atoms): 6 s (4×4×4 k-mesh) and 10 s (7×7×7 k-mesh) on 4 vCPUs (AMD EPYC).", "Our DFT code, HSE06 single point (10 atoms, 50 k-points): 11 s on 16 vCPUs (AMD EPYC).", "Our DFT code, r²SCAN single point with band energies (10 atoms, 5×5×5 k-mesh, bands at 4 k-points): 7 s on 4 vCPUs (AMD EPYC).", "Our DFT code, r²SCAN DFPT Γ-point phonons, permittivity and Born charges with their ground state (10 atoms, 4×4×4 k-mesh, further k-points of its own for the field's response): 14 s on 16 vCPUs (AMD EPYC).", "pydefect, finite-size charge corrections, 18 runs: 2 to 4 s each on 4 vCPUs (AMD EPYC), summing to 45 s.", "Its runs, timed or not, include those on the perfect crystal, and the semilocal search for the defect's structures."]}}